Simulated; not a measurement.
{"formula": "GdTa3O9", "space_group": "C2/m", "property": "phonon spectrum", "method": {"name": "harmonic phonons by finite displacements in r²SCAN", "program": "The DFT code for the forces and phonopy 4.13 for the interpolation, with our own scripts for the force constants and sums", "known_error": "In our tests of r²SCAN on magnetic insulators, mostly with a U, the highest optical frequency at Γ, without any longitudinal shift, was typically 1% from the measured one and at worst 35% (17 crystals), and the entropy, which lacks the spins' part, up to 22% too low (4)."}, "notes": ["The force constants are from frozen waves at 6 distinct wavevectors, on a superlattice that is at least 12 Å across.", "The LO–TO splitting is from Born charges and ε∞ found by perturbation theory with PBEsol, on the crystal as relaxed in PBEsol, so the longitudinal modes and the highest frequency are less sure than the rest.", "The optical frequencies at Γ are without the shift of the longitudinal modes.", "The sums over the modes are given whether or not the crystal survives to each temperature, and leave out anharmonicity, thermal expansion and the spins' part.", "An instability between the calculated wavevectors could be missed, as could a weak one to a uniform strain.", "The Debye temperature is that of a Debye spectrum with the same mean frequency, and can lie far from the usual one, which rests on the sound waves.", "The dispersion's lines are in the reciprocal axes of the conventional cell, and run from Γ up to the wave that doubles the primitive cell. A point with * is interpolated, which is least sure for the lowest branches, and can make a real mode imaginary. At ζ = 0 the longitudinal modes have their shift for that direction.", "Wavevectors q are in the reciprocal axes of the conventional cell.", "The values leave out spin–orbit coupling.", "The remaining notes are on the crystal's structure and ground state.", "The gap in r²SCAN is typically 20 to 30% too narrow, by our tests.", "r²SCAN can choose the wrong magnetic order, or give one to a crystal that really has none."], "caution": "The crystal's structure or ground state is in some doubt; see the notes after the results.", "values": {"has_imaginary_modes": false, "highest_frequency_cm-1": 940, "optical_frequencies_at_gamma_cm-1": [52, 85, 86, 87, 96, 102, 107, 112, 124, 130, 145, 156, 161, 165, 174, 175, 176, 176, 188, 210, 210, 219, 230, 235, 237, 243, 258, 276, 278, 291, 301, 306, 307, 307, 325, 328, 334, 343, 345, 362, 365, 368, 381, 384, 387, 394, 409, 409, 419, 438, 449, 457, 486, 487, 508, 513, 520, 524, 539, 556, 565, 578, 595, 629, 640, 642, 670, 671, 699, 740, 746, 830, 877, 898, 921], "highest_longitudinal_frequency_at_gamma_cm-1": 940, "frequencies_at_zone_boundary_cm-1": {"q = (1, 0, 0)": [41, 59, 63, 65, 82, 82, 86, 86, 91, 110, 123, 132, 139, 143, 145, 157, 163, 175, 181, 190, 192, 192, 206, 222, 226, 231, 232, 239, 250, 258, 270, 271, 276, 293, 309, 310, 322, 322, 324, 335, 345, 349, 351, 355, 374, 388, 391, 398, 406, 408, 423, 438, 438, 445, 471, 472, 489, 491, 542, 542, 543, 550, 567, 580, 581, 605, 613, 624, 631, 690, 707, 711, 768, 777, 812, 888, 894, 927], "q = (0, 0, 1/2)": [49, 66, 71, 74, 75, 82, 86, 93, 107, 109, 114, 122, 139, 143, 150, 157, 161, 168, 180, 182, 190, 191, 209, 220, 222, 227, 230, 255, 262, 267, 270, 274, 286, 289, 300, 306, 306, 313, 320, 320, 323, 349, 357, 357, 376, 382, 387, 397, 414, 418, 425, 434, 442, 456, 456, 485, 514, 529, 532, 543, 544, 545, 572, 587, 605, 621, 624, 647, 675, 682, 689, 699, 723, 753, 837, 876, 904, 909], "q = (1, 0, 1/2)": [50, 61, 79, 79, 82, 83, 87, 103, 104, 108, 116, 127, 130, 157, 157, 160, 165, 165, 183, 193, 195, 201, 203, 205, 220, 227, 236, 241, 250, 253, 256, 274, 281, 288, 304, 305, 311, 313, 322, 329, 341, 349, 358, 359, 366, 371, 382, 397, 403, 404, 405, 433, 442, 469, 474, 513, 519, 524, 529, 529, 558, 560, 570, 573, 580, 601, 622, 654, 660, 677, 690, 695, 702, 814, 818, 894, 898, 908], "q = (1/2, 1/2, 0)": [68, 69, 77, 78, 84, 93, 104, 108, 119, 129, 133, 138, 140, 145, 158, 158, 167, 170, 179, 181, 191, 198, 200, 207, 224, 231, 237, 238, 253, 263, 270, 272, 277, 279, 301, 303, 313, 321, 331, 336, 341, 358, 373, 375, 387, 390, 390, 397, 409, 416, 423, 432, 438, 442, 457, 463, 487, 489, 511, 530, 551, 556, 593, 600, 607, 625, 647, 649, 664, 673, 705, 726, 795, 825, 845, 858, 871, 925], "q = (1/2, 1/2, 1/2)": [69, 70, 83, 84, 95, 95, 105, 110, 111, 130, 135, 144, 147, 154, 156, 170, 177, 177, 183, 188, 191, 195, 201, 206, 210, 219, 239, 239, 255, 256, 262, 274, 284, 286, 292, 295, 304, 306, 320, 328, 337, 340, 355, 361, 379, 381, 397, 398, 408, 408, 417, 427, 447, 456, 468, 474, 520, 522, 537, 539, 555, 563, 581, 582, 623, 636, 647, 650, 662, 669, 704, 726, 776, 815, 846, 859, 880, 890]}, "dispersion_cm-1": {"(ζ, 0, 0)": {"ζ = 0": [0, 0, 0, 52, 85, 87, 88, 96, 102, 112, 114, 124, 130, 151, 156, 161, 166, 174, 175, 176, 176, 199, 210, 210, 226, 230, 235, 237, 258, 272, 278, 291, 298, 301, 306, 307, 319, 328, 334, 334, 343, 352, 362, 365, 381, 384, 387, 394, 397, 409, 419, 435, 449, 457, 479, 487, 490, 508, 513, 524, 539, 556, 565, 574, 578, 595, 640, 642, 670, 670, 671, 699, 746, 785, 830, 877, 898, 921], "ζ = 1/2*": [32, 44, 53, 77, 79, 80, 89, 90, 94, 107, 108, 130, 131, 145, 150, 157, 172, 176, 178, 181, 196, 200, 202, 205, 224, 233, 234, 241, 259, 259, 271, 281, 289, 294, 312, 314, 314, 323, 338, 339, 349, 351, 357, 362, 373, 384, 386, 394, 405, 407, 413, 442, 444, 460, 470, 475, 488, 499, 514, 534, 541, 556, 563, 590, 592, 597, 614, 622, 655, 683, 694, 704, 750, 787, 822, 883, 896, 924], "ζ = 1": [41, 59, 63, 65, 82, 82, 86, 86, 91, 110, 123, 132, 139, 143, 145, 157, 163, 175, 181, 190, 192, 192, 206, 222, 226, 231, 232, 239, 250, 258, 270, 271, 276, 293, 309, 310, 322, 322, 324, 335, 345, 349, 351, 355, 374, 388, 391, 398, 406, 408, 423, 438, 438, 445, 471, 472, 489, 491, 542, 542, 543, 550, 567, 580, 581, 605, 613, 624, 631, 690, 707, 711, 768, 777, 812, 888, 894, 927]}, "(0, ζ, 0)": {"ζ = 0": [0, 0, 0, 61, 85, 86, 87, 96, 102, 107, 113, 124, 130, 145, 158, 161, 165, 174, 175, 176, 183, 188, 210, 210, 219, 235, 237, 243, 248, 276, 277, 291, 301, 306, 307, 307, 325, 328, 334, 343, 345, 362, 365, 368, 377, 384, 387, 394, 409, 409, 419, 422, 438, 449, 457, 486, 487, 508, 520, 522, 524, 550, 556, 565, 579, 629, 640, 642, 670, 670, 698, 740, 746, 823, 830, 877, 898, 940], "ζ = 1/2*": [53, 59, 73, 86, 92, 94, 107, 111, 114, 118, 140, 142, 147, 152, 160, 162, 168, 170, 170, 181, 185, 194, 197, 216, 219, 228, 242, 243, 248, 259, 263, 271, 281, 288, 300, 301, 305, 322, 325, 344, 345, 355, 364, 375, 384, 388, 398, 404, 407, 418, 419, 425, 440, 444, 457, 464, 473, 496, 530, 536, 543, 559, 573, 602, 620, 623, 634, 659, 669, 670, 701, 729, 794, 825, 841, 861, 870, 931], "ζ = 1": [41, 59, 63, 65, 82, 82, 86, 86, 91, 110, 123, 132, 139, 143, 145, 157, 163, 175, 181, 190, 192, 192, 206, 222, 226, 231, 232, 239, 250, 258, 270, 271, 276, 293, 309, 310, 322, 322, 324, 335, 345, 349, 351, 355, 374, 388, 391, 398, 406, 408, 423, 438, 438, 445, 471, 472, 489, 491, 542, 542, 543, 550, 567, 580, 581, 605, 613, 624, 631, 690, 707, 711, 768, 777, 812, 888, 894, 927]}, "(0, 0, ζ)": {"ζ = 0": [0, 0, 0, 52, 85, 86, 87, 96, 102, 108, 112, 124, 130, 148, 156, 161, 169, 174, 176, 176, 187, 207, 210, 210, 220, 230, 235, 237, 256, 258, 278, 284, 291, 301, 307, 307, 313, 328, 334, 343, 345, 349, 362, 365, 371, 381, 384, 394, 407, 409, 410, 419, 449, 457, 473, 487, 508, 513, 518, 524, 539, 556, 565, 578, 595, 619, 640, 642, 670, 671, 690, 699, 740, 746, 830, 877, 898, 921], "ζ = 1/4*": [37, 42, 54, 76, 81, 82, 90, 97, 99, 110, 110, 118, 125, 130, 154, 159, 174, 176, 180, 181, 195, 196, 204, 214, 222, 229, 232, 248, 257, 262, 273, 278, 288, 298, 303, 305, 311, 320, 328, 331, 338, 352, 357, 357, 362, 380, 397, 403, 407, 416, 420, 421, 444, 450, 473, 493, 502, 523, 526, 531, 543, 556, 563, 583, 594, 623, 635, 654, 657, 679, 693, 699, 730, 751, 834, 877, 900, 916], "ζ = 1/2": [49, 66, 71, 74, 75, 82, 86, 93, 107, 109, 114, 122, 139, 143, 150, 157, 161, 168, 180, 182, 190, 191, 209, 220, 222, 227, 230, 255, 262, 267, 270, 274, 286, 289, 300, 306, 306, 313, 320, 320, 323, 349, 357, 357, 376, 382, 387, 397, 414, 418, 425, 434, 442, 456, 456, 485, 514, 529, 532, 543, 544, 545, 572, 587, 605, 621, 624, 647, 675, 682, 689, 699, 723, 753, 837, 876, 904, 909]}}, "density_of_states": {"bin_width_cm-1": 50, "percent_of_modes": [1, 8, 9, 10, 9, 8, 9, 8, 7, 4, 5, 4, 5, 4, 2, 1, 2, 3, 1]}, "mean_frequency_cm-1": 369, "mean_frequency_by_element_cm-1": {"Gd": 124, "Ta": 182, "O": 459}, "debye_temperature_of_the_mean_frequency_K": 708, "widest_gap_cm-1": 0, "zero_point_energy_meV_per_atom": 68.7, "vibrational_free_energy_meV_per_atom": {"50 K": 68, "100 K": 67, "200 K": 58, "298 K": 41, "600 K": -45, "1000 K": -214}, "vibrational_entropy_J_per_K_mol_atoms": {"50 K": 1.4, "100 K": 5.0, "200 K": 12.8, "298 K": 19.5, "600 K": 34.3, "1000 K": 46.4}, "isochoric_heat_capacity_J_per_K_mol_atoms": {"50 K": 3.0, "100 K": 7.8, "200 K": 14.9, "298 K": 18.8, "600 K": 23.0, "1000 K": 24.2}, "isochoric_specific_heat_at_298_K_J_per_g_K": 0.289, "mean_on_site_force_constant_N_per_m": {"Gd": 179, "Ta": 485, "O": 237}, "rms_displacement_along_one_axis_at_298_K_Å": {"Gd": 0.069, "Ta": 0.055, "O": 0.076}, "rms_displacement_along_one_axis_at_0_K_Å": {"Gd": 0.032, "Ta": 0.026, "O": 0.054}, "rms_displacement_by_axis_at_298_K_Å": {"Gd": {"a": 0.081, "b": 0.064, "c": 0.062}, "Ta": {"a": 0.054, "b": 0.057, "c": 0.055}, "O": {"a": 0.073, "b": 0.082, "c": 0.073}}}, "structure": {"cell": {"a": 12.458, "b": 7.551, "c": 6.496, "beta": 94.52}, "sites": [["Gd", "4i", 0.2324, 0, 0.5532], ["Ta", "4e", 0.25, 0.25, 0], ["Ta", "8j", 0.034, 0.2478, 0.2634], ["O", "4i", 0.0417, 0, 0.211], ["O", "4i", 0.2274, 0, 0.9182], ["O", "4i", 0.4265, 0, 0.689], ["O", "8j", 0.0901, 0.214, 0.5697], ["O", "8j", 0.0917, 0.2895, 0.953], ["O", "8j", 0.2086, 0.2129, 0.2823]], "relaxed_in": "r²SCAN", "starting_structure": "a calculated one from the Alexandria database"}, "ground_state": {"method": "r²SCAN", "program": "dft", "energy_above_hull_meV_per_atom": 14, "magnetic_order": "antiferromagnetic"}, "notes_on_the_results": {"notes": ["The zone's boundary is listed only where a wave doubles the cell. The softest mode there has 86% of its kinetic energy on Ta and 10% on Gd, and moves the atoms mostly along b. Ta moves furthest.", "The spectrum has no gap wider than 6 cm⁻¹.", "The forces are those of its calculated antiferromagnetic order at 0 K.", "The remaining notes are on the crystal's structure and ground state.", "The crystal lies 14 meV per atom above another structure of this formula, one from the Materials Project in space group P2_1/m."]}, "run_times": {"this_property": ["r²SCAN single point, 195 runs (spin-polarised): from 30 s (26 atoms, 64 k-points) to 1.9 min (52 atoms, 32 k-points) on 16 vCPUs (AMD EPYC), summing to 3.7 h.", "PBEsol single point (26 atoms, 30 k-points, spin-polarised): 32 s on 4 vCPUs (AMD EPYC).", "PBEsol single point (26 atoms, 126 k-points, spin-polarised): 32 s on 16 vCPUs (AMD EPYC).", "PBEsol relaxation (26 atoms, 30 k-points, spin-polarised, 6 steps): 20 s on 16 vCPUs (AMD EPYC).", "PBEsol single point with band energies, 4 runs (26 atoms, 126 k-points, spin-polarised): from 35 s (bands at 15 k-points) to 48 s (bands at 77 k-points) on 16 vCPUs (AMD EPYC), summing to 2.8 min.", "PBEsol DFPT permittivity and Born charges with their ground state (26 atoms, 50 k-points, further k-points of its own for the field's response, spin-polarised): 2.0 min on 16 vCPUs (AMD EPYC).", "phonopy, phonon spectrum and thermal properties from given force constants (26 atoms): 10 s on 4 vCPUs (AMD EPYC).", "phonopy, phonon density of states from given force constants (26 atoms): 5 s on 4 vCPUs (AMD EPYC).", "phonopy, phonon dispersion from given force constants (26 atoms): 3 s on 4 vCPUs (AMD EPYC).", "Together these used 60 vCPU-hours."]}}